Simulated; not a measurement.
{"formula": "NiGaF6", "space_group": "R-3", "property": "refractive index and optical absorption", "method": {"name": "r²SCAN+U by independent particles, moved to HSE06's gap, without excitons, local fields, phonons or spin–orbit coupling", "program": "dft", "known_error": "We have no test on magnets, and in our tests on 54 other crystals with direct gaps over 1.2 eV, it missed the refractive index measured below the gap by 3% on average."}, "notes": ["In a magnet one shift for all transitions is crude, and those within an ion's own shell, which colour many such crystals, are missing.", "The onsets share the error of HSE06's gap. In our tests on 44 magnetic insulators of 3d metals, HSE06 missed the measured gap, mostly an edge of absorption, by 0.7 eV on average, and was usually too wide.", "The remaining notes are on the crystal's structure and ground state.", "In our tests on five chlorides and bromides, the gap in r²SCAN with a U was up to 1.5 eV too narrow. We have tested no fluoride, whose gap may be several eV too narrow.", "r²SCAN+U can choose the wrong magnetic order, or give one to a crystal that really has none."], "structure": {"cell": {"a": 4.913, "c": 13.057}, "sites": [["Ni", "3a", 0, 0, 0], ["Ga", "3b", 0, 0, 0.5], ["F", "18f", -0.0007, 0.3722, 0.7502]], "relaxed_in": "r²SCAN+U (U = 2.4 eV on Ni)", "starting_structure": "a calculated one, made by putting other elements into a structure from the Materials Project or the Crystallography Open Database and relaxing it with the learned potential PET-OMat"}, "values": {"refractive_index_at_long_wavelengths": 1.62, "electronic_permittivity": 2.64, "refractive_index_at_589_nm": 1.67, "refractive_index_at_589_nm_by_polarisation": {"across c": 1.67, "along c": 1.68}, "birefringence_at_long_wavelengths": 0.014, "birefringence_at_589_nm": 0.018, "abbe_number": 15, "onset_of_direct_absorption_at_1_per_μm_eV": 3.54, "onset_above_band_gap_eV": 0.08, "onset_of_direct_absorption_at_10_per_μm_eV": 3.66, "direct_absorption_at_589_nm_per_μm": 0, "efficiency_of_an_ideal_solar_cell_0.5_μm_thick_by_direct_absorption_percent": 1.1}, "ground_state": {"method": "r²SCAN+U", "program": "dft", "energy_above_hull_meV_per_atom": 31, "magnetic_order": "antiferromagnetic"}, "notes_on_the_results": {"notes": ["Every transition is moved up by 1.72 eV, which makes the least direct gap 3.53 eV, as in HSE06. The band gap in HSE06 is 3.45 eV, and without phonons nothing is absorbed between the two.", "The transition across r²SCAN+U's least direct gap is forbidden or nearly so: its Kane energy 2|p|²/m is under 0.01 eV. No transition at that point up to 3.0 eV higher has a mean Kane energy of 1 eV.", "The polarisations' onsets lie close together: their spread, from where one reaches 1 per μm to where all do, is 0.02 eV.", "Up to 11 eV, the mean ε₂, smoothed by 0.1 eV, has peaks of 2.4 at 3.9 eV, 3.0 at 5.8 eV and 1.7 at 7.7 eV."]}, "run_times": {"this_property": ["HSE06 single point with band energies (16 atoms, 49 k-points, bands at 3 k-points, spin-polarised): 32 s on 16 vCPUs (AMD EPYC).", "r²SCAN+U single point with independent-particle optics, 2 runs (16 atoms, 256 k-points, spin-polarised): 19 s (1 k-point for the optics, 33 empty bands) and 4.5 min (53 empty bands, k·p interpolation between the k-points) on 16 vCPUs (AMD EPYC).", "Together these used 86 vCPU-minutes."]}}